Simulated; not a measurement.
{"formula": "GaVO3", "space_group": "P2_1/m", "property": "magnetocrystalline anisotropy and orbital moments", "method": {"name": "r²SCAN with spin–orbit coupling, in the projected form, by second variation", "program": "dft", "known_error": "Our tests hardly cover such a crystal, and so don't give its error. r²SCAN has no unique form for spins that can tilt. On 60 random magnets with small cells, in the DFT code but with older PAW data and coarser k-meshes, the spin–orbit part in its multicollinear form, which we trust less, differed from the projected form's by a median of 21%, and had the other sign for 6. In the projected form, second variation came within 10% of self-consistent runs for 56 of the 58 of those that had both."}, "notes": ["These values belong to the calculated collinear order, which may well not be the real one, and another order would have others.", "Spin–orbit coupling is added to the collinear state by second variation. In r²SCAN the spin moments within atomic spheres are V ±1.52 μB. This calculation leaves out the U, so its moments and gap differ from the ground state's. Without spin–orbit coupling, and on a rough k-mesh, the gap is about 1.4 eV.", "The anisotropy is for 0 K, and includes the dipolar energy. We haven't tested the orbital moments against measurements.", "The remaining notes are on the crystal's structure and ground state.", "In our tests on oxides, the gap in r²SCAN with a U missed measured ones by 0.5 eV on average, and was about as often too wide as too narrow.", "r²SCAN+U can choose the wrong magnetic order, or give one to a crystal that really has none."], "caution": "Some of these results are doubtful; see the notes after them.", "values": {"anisotropy_constant_MJ_per_m3": 0.08, "anisotropy_energy_meV_per_magnetic_atom": 0.028, "easy_axis": "[1 0 0.02]", "hard_axis": "[0.07 1 0.31]", "direction_is_clear_of_the_known_error": false, "orbital_moments_μB": {"spins along [1 0 0.02]": {"V": -0.035}, "spins along [−0.14 1 −0.61]": {"V": -0.024}}}, "structure": {"cell": {"a": 5.068, "b": 3.118, "c": 7.317, "beta": 100.73}, "sites": [["Ga", "2e", 0.1533, 0.25, 0.1538], ["V", "2e", 0.2748, 0.25, 0.582], ["O", "2e", 0.4662, 0.25, 0.36], ["O", "2e", 0.7881, 0.25, 0.9628], ["O", "2e", 0.966, 0.25, 0.3579]], "relaxed_in": "r²SCAN+U (U = 1 eV on V)", "starting_structure": "a calculated one from the Alexandria database"}, "ground_state": {"method": "r²SCAN+U", "program": "dft", "energy_above_hull_meV_per_atom": 114, "magnetic_order": "antiferromagnetic"}, "notes_on_the_results": {"notes": ["In the calculated order, spins are opposed in all of the V–V pairs at 3.12 Å and in half at 3.18 Å. The real crystal's pattern can be another.", "These values may be far off, even in sign, since it is an insulator whose V has 2 of one spin's d orbitals, and none of the other's, over 80% full.", "The easiest direction comes out as [1 0 0.02]. Spins along [−0.14 1 −0.61] cost 0.0282 meV per magnetic atom more, and along [0.07 1 0.31], the hardest, 0.0494. The barrier between the first two is K = 0.080 MJ/m³. K is less than semilocal functionals usually miss by in an insulator, so which direction is easier isn't settled. The order has less symmetry than the crystal, and these directions are for one of its domains.", "In meV per magnetic atom, the energy along [−0.14 1 −0.61] less that along [1 0 0.02] is made of +0.0251 from spin–orbit coupling in second variation and +0.0031 from the dipolar fields between the atoms (without a sample's shape). Half the change in each element's spin–orbit energy is Ga +0.0007, V +0.0269, O −0.0024. That splits what two elements cause together equally between them, and would add up to the first part if second order were exact.", "Orbital moments are means over a site's atoms, projected on orthogonalised (Löwdin) atomic orbitals, in second variation, and positive where parallel to the atom's spin.", "The dipolar part is summed over the spin density of the run without spin–orbit coupling. It leaves out each atom's field on itself, taking an atom to be all the points that lie nearest to it. With touching spheres as the atoms, it would be +0.0003 meV per magnetic atom, in place of +0.0031.", "In its projected form, r²SCAN sees the spin density only along the direction that is being tested, so a tilt of the spins away from that direction has no exchange field.", "The finest k-mesh has 320 points, with a smearing of 0.05 eV. The directions are compared by their free energies at that smearing. The PAW data and the cutoff, of 594 eV, are the defaults of the DFT code.", "The remaining notes are on the crystal's structure and ground state.", "The crystal lies 114 meV per atom above another structure of this formula, one from our own calculations in space group C2/c."]}, "run_times": {"this_property": ["r²SCAN single point (20 atoms, 40 k-points, spin-polarised): 26 s on 4 vCPUs (Intel Xeon).", "NumPy and SciPy, dipolar sum over the spin density: 12 s on 4 vCPUs (Intel Xeon).", "r²SCAN single point with force-theorem magnetic anisotropy, continued from the converged state, 2 runs (20 atoms, 40 k-points, spin-polarised): 92 s and 5.9 min (320-point k-mesh for the non-self-consistent bands) on 4 vCPUs (Intel Xeon).", "Together these used 32 vCPU-minutes."]}}